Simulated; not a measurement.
{"formula": "TiMnCu4In2", "space_group": "P4/mmm", "property": "optical response and colour of a metal", "method": {"name": "r²SCAN", "program": "dft", "known_error": "In our tests on 21 metals, its reflectance near 633 nm missed the measured one by 4 percentage points in the median, but by 19 to 28 in copper, TiN and AuAl₂, and in an earlier test by 38 in VN."}, "notes": ["The spectrum is that of independent particles, without local fields or spin–orbit coupling. The free electrons' damping isn't calculated, but taken as 0.1 eV. The transitions between bands are smeared by 0.1 eV, and their lifetimes, which would smooth peaks and dips, are left out.", "A reflectance is a flat surface's at normal incidence, and the colour is that of its mirror reflection in daylight. They and ε are means over polarisations. The film is free-standing and has that mean ε, and the sunlight is AM1.5G. The sphere is far smaller than the wavelength, and a value for a range is a mean over photon energy. The dip is the lowest clear local minimum from 390 to 750 nm, and its place is only rough.", "r²SCAN puts the filled d bands of Cu too high, so any transitions from them begin too low, in a true metal by some tenths of an eV. These are the figures of the magnetic order that is given, and can change much with that order. The plasma energy and colour can be far off if the moments are false.", "The lowest plasmon is taken as the first energy at which ε₁ rises through zero with an ε₂ under 2, or under 5 if that zero is sharp. The strongest peak of energy loss can lie far higher. Over 8 eV ε₁ often grazes zero, so the plasmon can be many eV wide, and another zero could have counted. Its energy hasn't been tested against measurement.", "The remaining notes are on the crystal's structure and ground state.", "r²SCAN can give a metal moments that are too large, or that the real one lacks, and can choose the wrong order."], "values": {"unscreened_plasma_energy_of_free_electrons_eV": 4.2, "least_unscreened_plasma_energy_over_polarisations_eV": 4.04, "polarisation_of_plasmon_and_onset": "along c", "lowest_plasmon_eV": 13.44, "interband_onset_eV": null, "reflectance_percent": {"450 nm": 49, "550 nm": 47, "633 nm": 47, "650 nm": 47}, "permittivity_at_633_nm": {"ε1": 4.3, "ε2": 16}, "dip_in_reflectance": {"wavelength_nm": 410, "reflectance_percent": 43}, "interband_ε2": {"0.5 eV": 34, "0.75 eV": 23, "1 eV": 21, "1.25 eV": 24, "1.5 eV": 23, "2 eV": 16, "3 eV": 13, "5 eV": 9.1}, "colour_CIELAB": {"L*": 74, "a*": 0, "b*": -1, "C*": 1}, "sunlight_absorbed_by_an_opaque_piece_percent": 47, "daylight_through_a_10_nm_film_percent": 26, "width_of_hyperbolic_range_eV": 0.0, "absorption_of_a_small_sphere_in_water_um2_per_um3": {"400 to 700 nm": 14, "700 to 1350 nm": 6.0}, "mean_interband_ε2_from_800_to_2500_nm": 24}, "structure": {"cell": {"a": 4.391, "c": 6.156}, "sites": [["Ti", "1a", 0, 0, 0], ["Mn", "1d", 0.5, 0.5, 0.5], ["Cu", "4i", 0, 0.5, 0.2493], ["In", "1b", 0, 0, 0.5], ["In", "1c", 0.5, 0.5, 0]], "relaxed_in": "r²SCAN", "starting_structure": "a calculated one from the Open Quantum Materials Database"}, "ground_state": {"method": "r²SCAN", "program": "dft", "energy_above_hull_meV_per_atom": 26, "magnetic_order": "ferromagnetic"}, "notes_on_the_results": {"notes": ["The free electrons' plasma energy is 4.20 eV (4.0 across c and 4.5 along c). The plasmon is given for light polarised along c, where the crystal conducts best. That polarisation's ε₁ first rises through zero at 1.11 eV, but with an ε₂ of 25 that is too damped to count as a plasmon. The lowest zero that is sharp, or has little loss, is the plasmon at 13.44 eV.", "Up to 8 eV, the mean ε₂ of the transitions between bands has a local peak of 17 at 3.6 eV. For light polarised along c, the ε₂ of the transitions between bands is already over 1 at 0.3 eV, the lowest energy that is looked at, so no onset is given. A clear window, in which it stays under 1 just above the plasmon, is looked for only where the plasmon lies under 5 eV.", "At 633 nm, depending on the polarisation, it reflects 45% across c and 50% along c, a contrast of 5 points.", "The absorption of a small sphere of it in water has no strong, clear peak between 0.5 and 5 eV, but rises to 58 μm² per μm³ by 5 eV. The sphere's plasmon needs ε₁ near −3.5 and a small ε₂.", "From 3.67 eV to 4.12 eV, ε₁ is negative for one polarisation and positive for another, and that is the widest of several such stretches. But to count as hyperbolic it has to be larger in size than ε₂ in both, and no such range is 0.05 eV wide. Within that stretch it comes nearest at 3.75 eV, where ε is −0.86 + 17i across c and 0.87 + 15i along c."]}, "run_times": {"this_property": ["r²SCAN single point with independent-particle optics (8 atoms, 784 k-points, 196-point k-mesh for the optics, 116 bands, k·p interpolation between the k-points, spin-polarised): 2.2 min on 4 vCPUs (Intel Xeon)."]}}